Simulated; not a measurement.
{"film": "amorphous TeO₂", "guest": "Rh", "charge": "+1", "method": "Plane-wave PAW DFT in our DFT code, at Γ, in fixed periodic cells with one added atom of the guest. Many starts were proposed by a learned potential, and r²SCAN found every structure here, with a cutoff of 330 eV, coarse grids and a held total spin. Energies are single points at those structures, with a free spin and the program's search for lower electronic states, in r²SCAN, r²SCAN+rVV10 and PBEsol at 570 eV, and in HSE06 and DD-PBE0 at 510 eV. (The cutoffs are smooth, and the program's warnings quote their upper ends, 10% higher.) Another method may prefer another site, spin or path than r²SCAN's. DD-PBE0 is PBE0 with 1/ε∞ of exact exchange, here 0.22. A full shell with a wide gap was tested for a magnetic state only in r²SCAN. There is no spin–orbit coupling, and no thermal or zero-point term. A cell's highest filled and lowest empty Kohn–Sham levels are given where they lie at the guest, shifted for its images, which can put them outside the gap.", "cells": "The film is modelled by 6 periodic cells, with no surface, which were chosen from 8 for a low energy and a wide gap. First the learned potential PET-MAD-S 1.6 quenched them from the melt at a median rate of about 50 K/ps, with springs to keep hot anions from pairing. r²SCAN, in an earlier build of our DFT code, then aged each by keeping whichever of over 100 local disturbances lowered it, and r²SCAN+rVV10 relaxed it to zero stress. This record uses 2 of them.", "check_against_measurements": "This film and charge haven't been checked. In the method's main check, which it missed, singly charged ions' barriers in SiO₂ and As₂Se₃ were about a quarter too low. Six looser comparisons were from 56% too low to 31% too high, and four disputed or doubtful measurements were missed by factors of 2 to 9.", "known_errors": "Cells' barriers scatter by a median 21% of their mean. A missed chain leaves a barrier too high, and a missed site too low. Searched twice as hard from another seed, 11 barriers under 2.8 eV moved by a mean of 7% (37% at worst). Higher ones are usually too high: 11 moved by a mean of 12% (39% at worst), mostly downwards. The RPA, at r²SCAN's structures, differed from 113 full shells' barriers by a mean of 4%, and VASP's r²SCAN from 14 barriers by 1%. In cells four times as large, 9 barriers at charge +1 moved by a mean of 1.4%, and 3 other saddles weren't found again. Real films have rarer and deeper traps, and other defects, than a few small cells do.", "film_alone": {"atoms_in_a_cell": {"O": 68, "Te": 34}, "density_g_per_cm3": 5.61, "r²SCAN_permittivity_at_Γ_as_a_median_of_three_cells": {"static": 24.56, "optical": 4.49}, "gap_at_Γ_eV": {"r²SCAN": 3.12, "r²SCAN+rVV10": 3.09, "PBEsol": 2.74, "HSE06": 3.91, "DD-PBE0": 4.42}}, "definitions": "A cell's barrier is the highest top on the lowest chain of hops found that takes the guest from its lowest site to a site at least 10 Å away, and counts from the lowest site. The search, in r²SCAN, pulled the guest from the low sites in many directions, ran elastic bands between some of them, converged the saddles that mattered, and relaxed to both sides of each. The other methods were run only at the first site and r²SCAN's one or two highest tops, so they can miss their own highest. It's that atom's own barrier, with no field and no other defect. The charge is the whole cell's, and the barrier has no correction for its images. The film's strain energy is that of its atoms as they stand, with the guest taken away, over the untouched film. Its lasting change compares the last site with the first, each emptied and relaxed. Two of the film's atoms count as bonded up to 0.33 Å over their covalent radii's sum, unless both are Si, Ge, B or P and they share two or more N, O or C neighbours. A bond is listed as broken or made only if their distance also changes by over 0.5 Å, and a metal's contacts with metals, Si or Ge aren't listed.", "this_charge's_mean_energy_over_the_stablest_at_mid-gap_eV": {"r²SCAN": 0.0, "HSE06": 0.0}, "mean_barrier_eV": {"r²SCAN": 2.48, "r²SCAN+rVV10": 2.49, "PBEsol": 2.39, "HSE06": 2.42, "DD-PBE0": 2.42}, "methods_spread_percent_of_r²SCAN's": 4, "methods_agree_on_the_cells'_order": true, "rates": {"about": "log₁₀ of the rate a second of such a move, from each method's mean barrier, with an assumed prefactor of 10¹³ a second, no field, and the film and the charge unchanged. An error of 0.2 eV is 1.5 powers of ten at 400 °C.", "100 °C": {"r²SCAN": -20.5, "r²SCAN+rVV10": -20.6, "PBEsol": -19.3, "HSE06": -19.7, "DD-PBE0": -19.7, "r²SCAN's_slowest_and_fastest_cells": [-22.7, -18.4]}, "400 °C": {"r²SCAN": -5.6, "r²SCAN+rVV10": -5.6, "PBEsol": -4.9, "HSE06": -5.1, "DD-PBE0": -5.1, "r²SCAN's_slowest_and_fastest_cells": [-6.8, -4.4]}}, "by_cell": {"cell 1": {"search": "15 paths that a learned potential proposed, 557 pulls (173 of them drawing together atoms of the film that had lost a bond) and 24 bands met 309 sites and 80 converged saddles, in 25,561 force calls, of which the last 4,956 gained little or nothing. It had gone on from a lower site that was found after it first ended.", "barrier_eV": {"r²SCAN": 2.32, "r²SCAN+rVV10": 2.33, "PBEsol": 2.22, "HSE06": 2.29, "DD-PBE0": 2.25}, "r²SCAN": {"lowest_site": {"film's_bonds_changed": {"broken": {"Te–O": 4}, "made": {"Te–O": 5}}, "neighbours_Å": "O 1.98, O 1.99, O 2.03, O 2.13, O 2.16, Te 2.50", "guest's_Bader_charge_e": 1.09, "cell's_moment_μB": 0, "highest_filled_level": {"over_the_film's_valence_edge_eV": 0.3, "share_on_the_guest": 0.57}, "lowest_empty_level": {"over_the_film's_valence_edge_eV": 2.76, "share_on_the_guest": 0.29}, "film's_strain_energy_eV": 5.51}, "highest_top": {"distance_from_the_lowest_site_Å": 5.7, "film's_bonds_changed_since_then": {"broken": {"Te–O": 4}, "made": {"Te–O": 4}}, "guest's_Bader_charge_e": 0.58, "cell's_moment_μB": 0.0, "guest's_Hirshfeld_moment_μB": 0.11, "highest_filled_level": {"over_the_film's_valence_edge_eV": 1.4, "share_on_the_guest": 0.52}, "lowest_empty_level": {"over_the_film's_valence_edge_eV": 2.27, "share_on_the_guest": 0.44}, "film's_strain_energy_eV": 1.25, "atoms_within_3.6_Å_of_the_guest_xyz": "O 1.14 -0.04 1.60; O 1.91 -0.56 -0.77; O -1.02 -1.39 1.44; Te -1.94 -0.18 -1.50; O -2.03 1.55 -0.06; Te 0.86 2.46 -0.70; Te -0.29 -0.53 3.10; Te 2.96 -0.87 0.92; O 1.89 -2.63 0.59; O -3.18 -0.98 -0.33; O 1.09 -0.04 -3.31; O -0.51 2.47 -2.41"}, "hops": [{"neighbours_at_the_top_Å": "O 2.01, O 2.06, O 2.10, O 2.40, Te 2.54, O 2.63", "guest_moves_Å": 1.7, "film's_largest_move_Å": 1.5, "lesser_sites_passed": 1}, {"neighbours_there_Å": "O 2.01, O 2.03, O 2.09, O 2.23, Te 2.54", "guest_moves_Å": 4.0, "film's_largest_move_Å": 1.3, "lesser_sites_passed": 3}, {"top_is": "the highest point of a pull or a band, as no saddle converged", "neighbours_there_Å": "O 2.02, O 2.06, O 2.10, O 2.26, Te 2.54", "guest_moves_Å": 5.3, "film's_largest_move_Å": 1.1, "lesser_sites_passed": 10}, {"neighbours_at_the_top_Å": "O 1.99, O 2.03, Te 2.35", "guest_moves_Å": 3.9, "film's_largest_move_Å": 1.0, "lesser_sites_passed": 4}, {"top_is": "the highest point of a pull or a band, as no saddle converged", "neighbours_at_the_top_Å": "O 1.99, O 2.38, Te 2.44, O 2.60, Te 2.66", "neighbours_there_Å": "O 2.05, O 2.06, Te 2.47, Te 2.65", "guest_moves_Å": 1.9, "film's_largest_move_Å": 1.1, "lesser_sites_passed": 4}, {"neighbours_there_Å": "O 2.03, O 2.13, Te 2.65, Te 2.92, Te 2.99, Te 3.11", "guest_moves_Å": 1.2, "film's_largest_move_Å": 0.5}], "film's_bonds_changed_at_the_end": {"broken": {"Te–O": 6}, "made": {"Te–O": 6}}, "lasting_change_in_the_film_eV": 0.0}}, "cell 2": {"search": "6 paths that a learned potential proposed, 188 pulls (52 of them drawing together atoms of the film that had lost a bond) and 14 bands met 175 sites and 30 converged saddles, in 12,119 force calls, of which the last 4,442 gained little or nothing.", "barrier_eV": {"r²SCAN": 2.64, "r²SCAN+rVV10": 2.65, "PBEsol": 2.55, "HSE06": 2.55, "DD-PBE0": 2.58}, "r²SCAN": {"lowest_site": {"film's_bonds_changed": {"broken": {"Te–O": 3}, "made": {"Te–O": 1}}, "neighbours_Å": "O 2.00, O 2.00, O 2.06, O 2.06, Te 2.50", "guest's_Bader_charge_e": 0.84, "cell's_moment_μB": 0, "highest_filled_level": {"over_the_film's_valence_edge_eV": 0.55, "share_on_the_guest": 0.59}, "film's_strain_energy_eV": 3.23}, "highest_top": {"distance_from_the_lowest_site_Å": 1.9, "film's_bonds_changed_since_then": {"broken": {"Te–O": 2}, "made": {"Te–O": 2}}, "neighbours_Å": "O 2.01, O 2.01, Te 2.38, Te 2.67", "guest's_Bader_charge_e": 0.37, "cell's_moment_μB": 0, "highest_filled_level": {"over_the_film's_valence_edge_eV": 0.81, "share_on_the_guest": 0.49}, "lowest_empty_level": {"over_the_film's_valence_edge_eV": 2.16, "share_on_the_guest": 0.5}, "film's_strain_energy_eV": 2.11}, "hops": [{"neighbours_at_the_top_Å": "O 2.01, O 2.01, Te 2.38, Te 2.67", "neighbours_there_Å": "O 2.03, O 2.09, O 2.14, Te 2.41", "guest_moves_Å": 3.3, "film's_largest_move_Å": 1.0, "lesser_sites_passed": 4}, {"neighbours_at_the_top_Å": "O 1.97, O 1.99, O 2.33", "neighbours_there_Å": "O 2.02, O 2.10, O 2.12, O 2.19, Te 2.62", "guest_moves_Å": 1.3, "film's_largest_move_Å": 0.8}, {"neighbours_there_Å": "O 2.02, O 2.05, O 2.29, Te 2.58, Te 2.69", "guest_moves_Å": 2.1, "film's_largest_move_Å": 0.7, "lesser_sites_passed": 2}, {"neighbours_at_the_top_Å": "O 1.98, O 2.09, Te 2.69, Te 2.73", "guest_moves_Å": 3.4, "film's_largest_move_Å": 0.9, "lesser_sites_passed": 4}, {"neighbours_there_Å": "O 1.95, O 1.99, O 2.13, O 2.25, Te 2.51", "guest_moves_Å": 0.8, "film's_largest_move_Å": 1.9, "lesser_sites_passed": 1}, {"guest_moves_Å": 2.4, "film's_largest_move_Å": 1.9, "lesser_sites_passed": 1}], "film's_bonds_changed_at_the_end": {"broken": {"Te–O": 3}, "made": {"Te–O": 2}}, "lasting_change_in_the_film_eV": 0.0}}}, "doubts": ["Some of these results are doubtful; see the notes after them."], "notes_on_the_results": {"doubts": ["The highest top in cell 1 is the highest point of a pull or a band, as no saddle converged, so it's rough.", "In the single step over the highest top in cell 2, one of the film's atoms moves 1.8 Å, and the guest only 0.3 Å. That may be what frees the guest, or a lower chain may avoid it."]}, "run_times": ["further relaxations at one charge, in r²SCAN at the searches' cutoff, in our DFT code, 2 runs (103 atoms): 108 to 115 s each on one H100.", "a stretch of the search for hops, in r²SCAN at the searches' cutoff, in our DFT code, 6 runs (103 atoms): 364 to 1,139 s each on one H100.", "searches for saddles and their ends with a learned potential, and not DFT, 6 runs (103 atoms): 267 to 763 s each on one shared H100.", "saddles from proposed paths, in r²SCAN at the searches' cutoff, in our DFT code, 3 runs (103 atoms): 112 to 291 s each on one H100.", "relaxations of the film with the guest taken out, in r²SCAN at the searches' cutoff, in our DFT code, 3 runs (102 atoms): 315 to 750 s each on 4 vCPUs (AMD EPYC 9755).", "bands that could complete a lower chain, in r²SCAN at the searches' cutoff, in our DFT code, 2 runs (103 atoms): 68 to 85 s each on one H100.", "single points in r²SCAN, with the search for lower states, in our DFT code, 6 runs (102 to 103 atoms): 121 to 1,689 s each on 8 vCPUs (AMD EPYC 9755).", "single points in r²SCAN, then r²SCAN+rVV10, then PBEsol, with the search for lower states, in our DFT code, 5 runs (103 atoms): 295 to 845 s each on 8 vCPUs (AMD EPYC 9755).", "single points in HSE06, then DD-PBE0, with the search for lower states, in our DFT code, 5 runs (103 atoms): 39 to 62 s each on one H100."]}